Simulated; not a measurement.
{"formula": "Sc6NiGe2", "space_group": "P-62m", "property": "orbital make-up of the electronic states", "method": {"name": "r²SCAN, with Löwdin's projections of the states", "program": "our DFT code", "known_error": "In our tests on 61 crystals, our DFT code and VASP agreed within 0.05 eV on a centre and 1 point on a share nine times in ten, but another choice of orbitals often changes a share by 10 to 60% of itself, and typically moves a centre by 0.1 eV, or by 0.3 for an early metal's d and 0.7 for a metal's p."}, "notes": ["Our DFT code projects the states on free atoms' orbitals, made orthogonal by Löwdin's method, and our own script averages over energy, so counts and shares are approximate.", "A shell's centre is the mean energy of the middle 80% of its filled states, over all its element's atoms, and its marks are the means around their 10% and 90% points. Its count includes its share of the bonds, so a formally empty shell has one too.", "Energies are from the Fermi level, and states are counted down to −12 eV, or −17 for Sc 3d, Ge 4s and Ge 4p. A shell may have gaps between its marks, so its centre is a mean and needn't be a level. Weight in a distant band can pull a mark far out, and the centre too.", "Densities of states are of both spins, and are converged to about 5%, except beside narrow peaks and in dips. Those at the Fermi level are averaged over about 0.1 eV, so beside a steep edge they take in its tail.", "The rest of the states lies in shells that aren't named, such as most elements' outer s, or in no orbital, as between the atoms. Most metals' empty p shells aren't projected on, so their neighbours' counts and shares take in part of that weight.", "The d shell of Sc is wide enough to take in part of the neighbours' states, so its weight in the filled states and at the Fermi level can be too high.", "The remaining notes are on the crystal's structure and ground state.", "r²SCAN can give a metal moments that are too large, or that the real one lacks, and can choose the wrong order."], "values": {"filled_shells": {"Sc 3d": {"electrons_per_atom": 1.8, "centre_eV": -1.41, "lower_mark_eV": -3.9, "upper_mark_eV": -0.2}, "Ni 3d": {"electrons_per_atom": 8.8, "centre_eV": -2.15, "lower_mark_eV": -2.6, "upper_mark_eV": -1.6}, "Ge 4s": {"electrons_per_atom": 1.5, "centre_eV": -8.49, "lower_mark_eV": -9.1, "upper_mark_eV": -6.2}, "Ge 4p": {"electrons_per_atom": 3.5, "centre_eV": -2.27, "lower_mark_eV": -3.8, "upper_mark_eV": -0.7}}, "states_at_the_fermi_level_per_eV_per_atom": 0.66, "mean_states_per_eV_per_atom_in_ranges_from_the_fermi_level": {"−1.5 to 0 eV": 0.71, "−0.3 to 0 eV": 0.84, "0 to 0.3 eV": 0.53, "0 to 1.5 eV": 0.86}, "shares_at_the_fermi_level_percent": {"Sc 3d": 75, "Ge 4p": 9, "Ni 3d": 6, "the rest": 10}, "states_at_the_fermi_level_per_eV_per_atom_of_its_element": {"Sc 3d": 0.75, "Ni 3d": 0.35, "Ge 4s": 0.008, "Ge 4p": 0.27}}, "structure": {"cell": {"a": 7.433, "c": 3.782}, "sites": [["Sc", "3f", 0.4059, 0, 0], ["Sc", "3g", 0.7512, 0, 0.5], ["Ni", "1a", 0, 0, 0], ["Ge", "2d", "1/3", "2/3", 0.5]], "relaxed_in": "r²SCAN", "starting_structure": "a calculated one from the Open Quantum Materials Database"}, "ground_state": {"method": "r²SCAN", "program": "our DFT code", "energy_above_hull_meV_per_atom": 43, "magnetic_order": "ferromagnetic"}, "notes_on_the_results": {"notes": ["Within 1.5 eV of the Fermi level the density of states, per eV and atom and averaged over about 0.1 eV, is highest (1.52) at +0.65 eV. It stays above half of that from +0.48 to +1.13 eV. Within 1.5 eV of the Fermi level it is lowest (0.25) at −1.30 eV."]}, "run_times": {"this_property": ["Our DFT code, r²SCAN single point with density of states (9 atoms, 324 k-points, 1,700-point k-mesh for the density of states, spin-polarised): 49 s on 16 vCPUs (AMD EPYC)."]}}